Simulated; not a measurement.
{"material": "amorphous SiO₂/largely crystalline HfO₂ with an oxide layer of 75% B and 25% In", "family": "dipole layers between amorphous silica and largely crystalline hafnia", "design": {"dopant": "B", "codopant": "In", "share": 25}, "added_cations_1e14_per_cm2": {"B": 5.44, "In": 1.81}, "method": "Learned potentials made this structure. NEP89 quenched the two films, and PET-MAD relaxed them, and then, with every mass set to 25 u, melted the middle of the stack at 5000 K, held it at 3200 K for 4.5 ps, cooled it to 1400 K in 9 ps and then to 100 K, and relaxed it. r²SCAN at 500 eV (PAW, Γ point, dipole correction) then relaxed it for up to 12 steps, towards 0.12 eV/Å. Atoms tagged 0 stayed where the potentials put them, and those tagged 2 moved as one body. The undoped stacks' and crystalline oxides' values were calculated beforehand in the DFT code, with the same PAW files. A threshold shift is the vacuum step of a blank, which is the same stack with a layer of HfO₂, less this stack's.", "check_against_measurements": "This method missed its check: for six elements, differences between mean shifts were 0.32 V off, where 0.25 was allowed and predicting no change gives 0.44. That supports a large change's direction, and not its size. The other quantities are unchecked. No measured shift was compared for B. No measured shift was compared for In.", "limits": "There is no silicon channel, gate metal or fixed charge, and the layer was put at the interface by hand. The potentials have no explicit long-range electrostatics. PET-MAD's energies favour large dipoles more than r²SCAN's do, so it probably exaggerates differences between layers. The slab's free faces can set its gap. The melt's height is fixed by an assumed volume for each oxide, which the added thickness mostly repeats.", "note": "This is one small glass. Its step scatters from glass to glass by 0.6 to 1.2 V, depending on the layer, so only the mean of many is a prediction. A state's shares are as the DFT code divides it among the atoms, and another division would give other shares.", "zero_of_the_shifts": "The blank only adds HfO₂ to HfO₂, which should shift nothing, yet its vacuum step lies 0.26 ± 0.05 V from that of the stack with no layer, for an unknown cause. So the zero of these shifts is unsure by about that much, and those from the blank were mostly more negative than the measured ones. This layer's mean shift is negative from the blank and positive from the stack with no layer, so the calculation doesn't show which way it moves a threshold.", "threshold_shift_of_all_cells_V": {"mean": -0.153, "standard_error": 0.076, "cells": 126, "mean_from_the_stack_with_no_layer": 0.111}, "r2SCAN": {"vacuum_step_hafnia_less_silica_eV": -1.821, "slab_gap_eV": 3.884, "highest_filled_state_shares": {"O": 0.95, "Si": 0.0, "Hf": 0.04, "In": 0.01, "B": 0.0}, "lowest_empty_state_shares": {"O": 0.45, "Si": 0.0, "Hf": 0.54, "In": 0.01, "B": 0.0}, "threshold_shift_V": 0.676, "largest_force_left_eV_per_angstrom": 2.157, "dopants": {"B": {"effective_coordination_number": 3.04, "oxygen_bond_angstrom": 1.386, "share_of_its_oxygens_on_Si": 0.53, "share_of_its_oxygens_on_Hf": 0.47}, "In": {"effective_coordination_number": 4.5, "oxygen_bond_angstrom": 2.103, "share_of_its_oxygens_on_Si": 0.0, "share_of_its_oxygens_on_Hf": 0.89}}, "Si_O_Si_bridges": 41, "oxygens_on_one_Si": 14, "O_O_bonds": 0}, "structure_from_the_learned_potentials": {"cell_angstrom": [10.5, 10.5, 29.0], "elements": "O O O O O O O O O Si O O Si Si O Si Si Si O O O O O O O Si O O O O O Si O O O O O O O O O O Si Si Si O Si O O O Si O O O Si Si O O Si Si Si O Si O Si Si O O Si O Si Si O Hf O O Hf Hf Hf O O Hf Hf O O O O Hf O O O O Hf Hf Hf Hf Hf O O O O Hf Hf O O O Hf O Hf O O O Hf Hf O O Hf O O Hf O Hf O O O Hf Hf O O O O O O Hf O O O O O O O O O O O O In O O O O O O O B B O In O B B B B O", "tags": "01101110110101000101001000100111001000011100110111111101000100000100111121112212122111121122111111222112222212221121222222121221111122122212111111111111111111111111", "positions_angstrom": [[2.528, 2.356, 7.916], [2.564, 9.811, 9.507], [0.219, 1.213, 12.449], [9.384, 2.866, 5.644], [2.396, 2.536, 12.583], [0.416, 3.908, 11.779], [0.946, 6.32, 17.239], [5.701, 1.542, 8.302], [4.156, 1.371, 10.233], [1.681, 8.465, 9.869], [9.777, 0.232, 5.913], [9.624, 7.299, 13.19], [1.121, 2.605, 8.69], [8.066, 1.448, 11.339], [4.651, 5.591, 5.374], [5.046, 5.304, 8.528], [5.757, 1.38, 6.689], [9.07, 9.242, 9.862], [10.267, 6.33, 7.729], [5.619, 7.954, 14.098], [6.161, 8.542, 8.031], [0.676, 4.146, 8.534], [3.828, 8.917, 15.972], [8.3, 8.687, 6.362], [2.06, 7.514, 8.514], [2.782, 2.344, 6.298], [3.375, 10.058, 11.933], [6.246, 7.569, 5.588], [6.214, 5.723, 7.496], [7.652, 6.225, 14.484], [0.064, 8.58, 10.202], [9.407, 4.239, 11.306], [2.756, 3.814, 5.61], [6.211, 10.37, 6.214], [6.543, 1.835, 10.874], [10.495, 1.789, 7.849], [9.468, 9.701, 8.368], [2.093, 6.323, 6.205], [4.251, 1.66, 6.076], [5.148, 9.25, 10.248], [1.279, 2.068, 10.188], [8.611, 0.136, 10.563], [6.706, 8.83, 6.534], [8.045, 3.649, 6.23], [3.861, 10.288, 10.398], [2.712, 7.791, 18.515], [3.29, 5.213, 6.192], [7.713, 8.248, 10.028], [8.833, 2.795, 10.855], [5.298, 6.618, 9.584], [2.755, 2.351, 14.132], [5.311, 3.889, 9.437], [6.733, 7.684, 16.408], [8.664, 4.915, 12.547], [1.117, 7.121, 7.243], [4.432, 8.988, 14.493], [1.428, 1.684, 5.649], [7.371, 4.934, 5.402], [9.78, 4.975, 8.495], [1.029, 2.399, 11.754], [6.162, 5.963, 5.891], [6.855, 2.518, 6.253], [9.676, 9.382, 6.797], [8.59, 4.231, 7.67], [10.389, 1.69, 6.217], [6.096, 8.102, 9.557], [3.717, 4.89, 7.722], [0.492, 8.458, 6.552], [7.032, 7.668, 14.84], [9.309, 5.227, 10.016], [5.44, 2.256, 9.726], [9.071, 5.882, 13.788], [3.498, 9.11, 23.626], [4.126, 4.282, 16.041], [8.33, 7.235, 18.655], [4.068, 2.507, 16.938], [1.748, 2.709, 23.196], [1.749, 7.958, 23.194], [9.116, 8.292, 19.982], [7.0, 6.669, 23.562], [10.37, 2.463, 16.232], [3.498, 5.294, 22.096], [5.249, 7.957, 23.194], [1.093, 9.293, 16.987], [9.968, 0.472, 14.676], [4.368, 2.199, 14.089], [1.576, 0.938, 18.174], [0.002, 0.044, 22.095], [3.472, 6.102, 16.122], [10.192, 5.287, 14.779], [10.496, 3.86, 23.62], [5.247, 9.424, 21.806], [1.605, 9.532, 19.056], [0.915, 0.687, 16.224], [5.206, 4.015, 19.553], [0.213, 4.504, 16.502], [8.522, 1.173, 19.238], [5.385, 4.856, 17.782], [10.499, 6.67, 23.562], [3.5, 1.42, 23.568], [1.749, 4.174, 21.804], [6.547, 6.63, 18.023], [2.407, 7.664, 16.569], [8.751, 9.428, 21.802], [1.751, 1.447, 21.614], [8.752, 6.699, 21.608], [8.748, 2.707, 23.189], [10.5, 9.112, 23.62], [8.779, 4.26, 19.389], [6.996, 3.858, 23.615], [5.245, 1.445, 21.608], [7.0, 1.418, 23.559], [8.548, 1.586, 15.489], [1.668, 6.037, 19.179], [5.248, 6.696, 21.611], [9.98, 2.596, 19.484], [5.247, 2.708, 23.189], [8.748, 4.177, 21.801], [8.754, 1.448, 21.606], [10.498, 5.293, 22.094], [1.751, 6.696, 21.611], [6.999, 0.042, 22.093], [10.176, 10.227, 19.867], [3.499, 3.861, 23.622], [1.616, 4.171, 18.204], [6.998, 5.294, 22.094], [3.499, 0.043, 22.1], [5.476, 7.795, 18.987], [6.435, 1.86, 15.015], [9.037, 4.664, 17.532], [3.525, 5.138, 19.965], [3.302, 10.141, 19.986], [1.752, 9.422, 21.802], [8.75, 7.96, 23.19], [7.308, 10.128, 19.943], [3.498, 6.669, 23.566], [10.499, 1.419, 23.566], [5.246, 4.175, 21.8], [9.768, 9.577, 12.794], [6.999, 9.11, 23.619], [8.555, 0.808, 17.298], [8.131, 8.791, 14.353], [6.949, 5.222, 19.934], [10.444, 5.29, 20.038], [2.215, 1.011, 14.861], [3.966, 2.408, 19.273], [5.243, 9.728, 19.309], [5.151, 10.454, 14.352], [7.265, 2.746, 19.35], [5.757, 4.243, 14.96], [5.189, 0.73, 17.973], [2.426, 3.665, 15.046], [8.376, 1.151, 12.954], [0.463, 7.848, 19.626], [2.912, 8.807, 12.264], [5.257, 1.28, 14.494], [3.154, 8.458, 13.568], [1.689, 2.54, 19.478], [8.03, 3.487, 15.167], [9.173, 8.565, 13.453], [6.708, 3.324, 15.008], [4.393, 1.797, 18.031], [9.755, 0.447, 13.151], [2.32, 7.983, 11.323]]}, "structure_after_r2SCAN": {"cell_angstrom": [10.5, 10.5, 29.0], "elements": "O O O O O O O O O Si O O Si Si O Si Si Si O O O O O O O Si O O O O O Si O O O O O O O O O O Si Si Si O Si O O O Si O O O Si Si O O Si Si Si O Si O Si Si O O Si O Si Si O Hf O O Hf Hf Hf O O Hf Hf O O O O Hf O O O O Hf Hf Hf Hf Hf O O O O Hf Hf O O O Hf O Hf O O O Hf Hf O O Hf O O Hf O Hf O O O Hf Hf O O O O O O Hf O O O O O O O O O O O O In O O O O O O O B B O In O B B B B O", "tags": "01101110110101000101001000100111001000011100110111111101000100000100111121112212122111121122111111222112222212221121222222121221111122122212111111111111111111111111", "positions_angstrom": [[2.528, 2.356, 7.916], [2.5, 9.811, 9.508], [0.063, 1.106, 12.334], [9.384, 2.866, 5.644], [2.138, 2.531, 12.773], [0.182, 3.84, 11.868], [0.722, 6.115, 16.951], [5.701, 1.542, 8.302], [4.069, 1.358, 10.193], [1.63, 8.454, 9.854], [9.777, 0.232, 5.913], [9.331, 7.267, 13.019], [1.121, 2.605, 8.69], [7.935, 1.454, 11.227], [4.651, 5.591, 5.374], [5.046, 5.304, 8.528], [5.757, 1.38, 6.689], [9.025, 9.243, 9.853], [10.267, 6.33, 7.729], [5.256, 8.195, 13.96], [6.161, 8.542, 8.031], [0.676, 4.146, 8.534], [3.591, 8.903, 16.05], [8.3, 8.687, 6.362], [2.06, 7.514, 8.514], [2.782, 2.344, 6.298], [3.344, 10.032, 11.921], [6.246, 7.569, 5.588], [6.214, 5.723, 7.496], [7.239, 6.311, 14.2], [0.018, 8.56, 10.175], [9.233, 4.218, 11.249], [2.756, 3.814, 5.61], [6.211, 10.37, 6.214], [6.404, 1.861, 10.886], [10.495, 1.789, 7.849], [9.468, 9.701, 8.368], [2.093, 6.323, 6.205], [4.251, 1.66, 6.076], [5.109, 9.254, 10.217], [1.277, 2.133, 10.216], [8.476, 0.171, 10.425], [6.706, 8.83, 6.534], [8.045, 3.649, 6.23], [3.814, 10.266, 10.378], [2.291, 7.601, 18.341], [3.29, 5.213, 6.192], [7.681, 8.237, 10.041], [8.721, 2.779, 10.719], [5.277, 6.618, 9.58], [2.279, 2.38, 14.346], [5.267, 3.889, 9.431], [6.493, 7.808, 16.193], [8.343, 4.904, 12.369], [1.117, 7.121, 7.243], [4.054, 9.12, 14.532], [1.428, 1.684, 5.649], [7.371, 4.934, 5.402], [9.78, 4.975, 8.495], [0.866, 2.365, 11.762], [6.162, 5.963, 5.891], [6.855, 2.518, 6.253], [9.676, 9.382, 6.797], [8.59, 4.231, 7.67], [10.389, 1.69, 6.217], [6.074, 8.1, 9.553], [3.717, 4.89, 7.722], [0.492, 8.458, 6.552], [6.687, 7.77, 14.602], [9.295, 5.238, 10.0], [5.348, 2.258, 9.698], [8.692, 5.883, 13.611], [2.938, 8.904, 23.367], [3.902, 4.362, 15.797], [7.988, 6.904, 18.439], [3.915, 2.99, 17.36], [1.189, 2.503, 22.936], [1.19, 7.752, 22.934], [8.627, 8.088, 19.747], [6.441, 6.463, 23.303], [9.96, 2.303, 15.936], [2.938, 5.088, 21.836], [4.69, 7.751, 22.935], [0.706, 9.072, 16.787], [9.69, 0.253, 14.475], [3.896, 2.459, 14.594], [1.022, 0.772, 18.05], [-0.557, -0.162, 21.836], [3.164, 6.131, 15.487], [9.774, 5.289, 14.638], [9.937, 3.654, 23.36], [4.688, 9.218, 21.547], [1.11, 9.321, 18.866], [0.424, 0.481, 16.149], [4.604, 3.967, 19.116], [-0.064, 4.321, 16.218], [7.982, 1.034, 18.923], [4.874, 5.132, 17.48], [9.94, 6.464, 23.303], [2.941, 1.214, 23.309], [1.19, 3.967, 21.545], [6.158, 6.662, 17.724], [2.116, 7.56, 16.379], [8.192, 9.222, 21.543], [1.192, 1.241, 21.355], [8.193, 6.493, 21.348], [8.189, 2.501, 22.929], [9.94, 8.905, 23.36], [8.247, 4.133, 19.05], [6.437, 3.652, 23.356], [4.686, 1.239, 21.349], [6.441, 1.212, 23.3], [8.23, 1.471, 15.149], [1.162, 5.857, 18.954], [4.689, 6.49, 21.351], [9.41, 2.432, 19.276], [4.688, 2.502, 22.93], [8.189, 3.97, 21.541], [8.195, 1.242, 21.347], [9.939, 5.087, 21.834], [1.192, 6.489, 21.351], [6.44, -0.164, 21.834], [9.643, 10.012, 19.618], [2.94, 3.655, 23.362], [1.054, 3.968, 18.086], [6.438, 5.087, 21.834], [2.94, -0.163, 21.84], [5.151, 7.766, 18.804], [6.082, 1.92, 14.994], [8.676, 4.448, 17.235], [2.989, 5.027, 19.684], [2.759, 9.935, 19.771], [1.192, 9.216, 21.543], [8.191, 7.754, 22.931], [6.761, 10.024, 19.666], [2.939, 6.462, 23.306], [9.94, 1.213, 23.306], [4.687, 3.968, 21.54], [9.473, 9.517, 12.5], [6.44, 8.903, 23.36], [8.202, 0.649, 16.97], [7.812, 8.83, 14.054], [6.364, 5.014, 19.663], [9.898, 5.12, 19.792], [1.888, 0.972, 15.004], [3.311, 2.176, 19.474], [4.696, 9.661, 19.083], [4.61, 10.66, 14.377], [6.727, 2.581, 18.892], [5.644, 4.364, 14.89], [4.424, 0.665, 17.785], [1.823, 3.639, 15.253], [8.21, 1.139, 12.844], [-0.034, 7.648, 19.384], [2.729, 8.855, 12.281], [4.841, 1.443, 14.667], [2.727, 8.634, 13.642], [1.096, 2.371, 19.393], [7.823, 3.389, 14.717], [8.871, 8.534, 13.203], [6.489, 3.368, 14.845], [3.82, 1.805, 18.194], [9.559, 0.345, 12.991], [2.226, 7.994, 11.333]]}, "run_times": ["melt and quench of 2 cells with the learned potential PET-MAD, 64 runs (164 atoms): 2,029 to 5,369 s each on 4 vCPUs (AMD EPYC, Intel Xeon).", "r²SCAN relaxation, 127 runs (164 atoms): 110 to 740 s each on 16 vCPUs (AMD EPYC, Intel Xeon).", "HSE06 single point, 4 runs (164 atoms): 589 to 679 s each on 16 vCPUs (AMD EPYC)."]}